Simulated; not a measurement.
{"formula": "C7H5NdO7S", "space_group": "P-1", "property": "infrared spectrum", "method": {"name": "r²SCAN+rVV10, from the harmonic vibrations at Γ and the Born charges, with the response to a field in r²SCAN", "program": "our DFT code", "known_error": "In our tests of r²SCAN on 200 measured infrared and Raman lines of 41 crystals, half of the frequencies were within 1.6% and nine in ten within 7%, soft ones worst, but no intensity was compared with a measurement; none of those tests used our PAW files with 4f in the core."}, "notes": ["By symmetry, the optical modes are 63Ag, seen in Raman spectra alone; and 60Au, seen in infrared spectra alone.", "Only a few kinds of bond are examined in naming a mode's motion, so it may also stretch others.", "The lines are at their harmonic, transverse frequencies. Stability away from Γ wasn't calculated. Intensities are areas, averaged over directions and for a mole of the formula as it's written. A relative one has the largest as 100, and is null where symmetry forbids the line. Only the main shares of the kinetic energy are given.", "Harmonic stretches of bonds to H lie several per cent above the real ones.", "The remaining notes are on the crystal's structure and ground state.", "Nd is calculated as trivalent, with its 4f electrons held in the core, so their moment and levels are left out. Its PAW file is pslibrary's, regenerated with an added f projector that was set by agreement with VASP.", "The gap in r²SCAN+rVV10 is usually too narrow, but the 4f levels that are left out, above all Pr's and Tb's, can really lie inside a wide gap, and make the real one narrower still."], "caution": "Some of these results are doubtful; see the notes after them.", "structure": {"cell": {"a": 5.983, "b": 8.151, "c": 9.966, "alpha": 111.59, "beta": 95.44, "gamma": 93.06}, "sites": [["Nd", "2i", 0.2369, 0.3523, 0.0328], ["H", "2i", 0.33, 0.9323, 0.6093], ["H", "2i", 0.3387, 0.328, 0.4574], ["H", "2i", 0.3444, 0.8071, 0.3425], ["H", "2i", 0.3049, 0.7909, 0.9146], ["H", "2i", 0.4001, 0.9069, 0.073], ["C", "2i", 0.005, 0.1903, 0.4085], ["C", "2i", 0.0139, 0.6697, 0.2912], ["C", "2i", 0.1886, 0.8474, 0.5362], ["C", "2i", 0.1816, 0.3648, 0.6495], ["C", "2i", 0.188, 0.2986, 0.5002], ["C", "2i", 0.1973, 0.777, 0.3877], ["C", "2i", 0.3912, 0.455, 0.7441], ["O", "2i", 0.0202, 0.7677, 0.8399], ["O", "2i", 0.0267, 0.5998, 0.1487], ["O", "2i", 0.1401, 0.0558, 0.8416], ["O", "2i", 0.2625, 0.0542, 0.2092], ["O", "2i", 0.4375, 0.4205, 0.8596], ["O", "2i", 0.4373, 0.813, 0.986], ["O", "2i", 0.4725, 0.445, 0.2848], ["S", "2i", 0.0312, 0.0963, 0.2232]], "relaxed_in": "r²SCAN+rVV10", "starting_structure": "a measured one from the Crystallography Open Database"}, "values": {"infrared_active_lines": 60, "strongest_line_cm-1": 3519, "its_intensity_km_per_mol": 1549, "total_intensity_km_per_mol": 12276, "highest_polar_longitudinal_frequency_cm-1": 3566, "lines": [{"frequency_cm-1": 55, "symmetry": "Ag", "relative_intensity": null, "raman_active": true, "kinetic_energy": "O 72%, S 18%"}, {"frequency_cm-1": 68, "symmetry": "Ag", "relative_intensity": null, "raman_active": true, "kinetic_energy": "O 37%, C 36%, Nd 23%"}, {"frequency_cm-1": 71, "symmetry": "Au", "relative_intensity": 0, "raman_active": false, "kinetic_energy": "O 74%"}, {"frequency_cm-1": 80, "symmetry": "Ag", "relative_intensity": null, "raman_active": true, "kinetic_energy": "O 46%, C 32%", "motion": "shifts C₇H₃O₆S groups"}, {"frequency_cm-1": 82, "symmetry": "Au", "relative_intensity": 3, "raman_active": false, "kinetic_energy": "O 71%, Nd 19%"}, {"frequency_cm-1": 97, "symmetry": "Au", "relative_intensity": 0, "raman_active": false, "kinetic_energy": "O 79%"}, {"frequency_cm-1": 106, "symmetry": "Ag", "relative_intensity": null, "raman_active": true, "kinetic_energy": "Nd 44%, O 31%, C 17%"}, {"frequency_cm-1": 108, "symmetry": "Ag", "relative_intensity": null, "raman_active": true, "kinetic_energy": "O 52%, Nd 22%"}, {"frequency_cm-1": 117, "symmetry": "Ag", "relative_intensity": null, "raman_active": true, "kinetic_energy": "O 60%, Nd 28%"}, {"frequency_cm-1": 117, "symmetry": "Au", "relative_intensity": 4, "raman_active": false, "kinetic_energy": "Nd 40%, C 28%, O 25%"}, {"frequency_cm-1": 134, "symmetry": "Au", "relative_intensity": 1, "raman_active": false, "kinetic_energy": "C 55%, O 29%"}, {"frequency_cm-1": 140, "symmetry": "Ag", "relative_intensity": null, "raman_active": true, "kinetic_energy": "O 53%, Nd 23%, C 17%"}, {"frequency_cm-1": 146, "symmetry": "Ag", "relative_intensity": null, "raman_active": true, "kinetic_energy": "O 36%, C 29%, Nd 25%"}, {"frequency_cm-1": 150, "symmetry": "Ag", "relative_intensity": null, "raman_active": true, "kinetic_energy": "C 39%, O 30%, Nd 22%", "motion": "bends C₇H₃O₆S groups"}, {"frequency_cm-1": 155, "symmetry": "Au", "relative_intensity": 4, "raman_active": false, "kinetic_energy": "C 47%, O 25%, Nd 21%"}, {"frequency_cm-1": 163, "symmetry": "Ag", "relative_intensity": null, "raman_active": true, "kinetic_energy": "O 47%, C 24%, Nd 22%"}, {"frequency_cm-1": 167, "symmetry": "Au", "relative_intensity": 0, "raman_active": false, "kinetic_energy": "O 77%, C 17%", "motion": "bends C₇H₃O₆S groups"}, {"frequency_cm-1": 172, "symmetry": "Ag", "relative_intensity": null, "raman_active": true, "kinetic_energy": "O 75%", "motion": "bends C₇H₃O₆S groups"}, {"frequency_cm-1": 175, "symmetry": "Ag", "relative_intensity": null, "raman_active": true, "kinetic_energy": "O 47%, Nd 26%, C 22%"}, {"frequency_cm-1": 175, "symmetry": "Au", "relative_intensity": 4, "raman_active": false, "kinetic_energy": "O 73%, Nd 16%"}, {"frequency_cm-1": 189, "symmetry": "Au", "relative_intensity": 2, "raman_active": false, "kinetic_energy": "O 59%, C 22%"}, {"frequency_cm-1": 195, "symmetry": "Ag", "relative_intensity": null, "raman_active": true, "kinetic_energy": "O 38%, C 33%, Nd 21%"}, {"frequency_cm-1": 212, "symmetry": "Au", "relative_intensity": 2, "raman_active": false, "kinetic_energy": "O 54%, C 27%"}, {"frequency_cm-1": 221, "symmetry": "Ag", "relative_intensity": null, "raman_active": true, "kinetic_energy": "O 60%, C 34%", "motion": "bends C₇H₃O₆S groups"}, {"frequency_cm-1": 232, "symmetry": "Ag", "relative_intensity": null, "raman_active": true, "kinetic_energy": "O 56%, C 27%", "motion": "bends C₇H₃O₆S groups"}, {"frequency_cm-1": 236, "symmetry": "Au", "relative_intensity": 7, "raman_active": false, "kinetic_energy": "O 52%, C 26%, Nd 17%"}, {"frequency_cm-1": 240, "symmetry": "Au", "relative_intensity": 7, "raman_active": false, "kinetic_energy": "O 57%, C 22%"}, {"frequency_cm-1": 257, "symmetry": "Au", "relative_intensity": 3, "raman_active": false, "kinetic_energy": "O 60%, C 29%", "motion": "bends C₇H₃O₆S groups"}, {"frequency_cm-1": 259, "symmetry": "Ag", "relative_intensity": null, "raman_active": true, "kinetic_energy": "O 83%"}, {"frequency_cm-1": 289, "symmetry": "Au", "relative_intensity": 5, "raman_active": false, "kinetic_energy": "O 79%", "motion": "bends C₇H₃O₆S groups"}, {"frequency_cm-1": 302, "symmetry": "Ag", "relative_intensity": null, "raman_active": true, "kinetic_energy": "O 77%, C 17%", "motion": "bends C₇H₃O₆S groups"}, {"frequency_cm-1": 322, "symmetry": "Au", "relative_intensity": 8, "raman_active": false, "kinetic_energy": "O 75%, C 15%", "motion": "bends C₇H₃O₆S groups"}, {"frequency_cm-1": 330, "symmetry": "Ag", "relative_intensity": null, "raman_active": true, "kinetic_energy": "O 73%, C 16%", "motion": "bends C₇H₃O₆S groups"}, {"frequency_cm-1": 337, "symmetry": "Au", "relative_intensity": 0, "raman_active": false, "kinetic_energy": "O 61%, C 27%", "motion": "bends C₇H₃O₆S groups"}, {"frequency_cm-1": 347, "symmetry": "Ag", "relative_intensity": null, "raman_active": true, "kinetic_energy": "O 55%, C 34%", "motion": "bends C₇H₃O₆S groups"}, {"frequency_cm-1": 361, "symmetry": "Au", "relative_intensity": 2, "raman_active": false, "kinetic_energy": "O 68%, C 22%", "motion": "bends C₇H₃O₆S groups"}, {"frequency_cm-1": 373, "symmetry": "Ag", "relative_intensity": null, "raman_active": true, "kinetic_energy": "O 71%, C 24%", "motion": "bends C₇H₃O₆S groups"}, {"frequency_cm-1": 397, "symmetry": "Au", "relative_intensity": 0, "raman_active": false, "kinetic_energy": "O 63%, C 26%", "motion": "bends C₇H₃O₆S groups"}, {"frequency_cm-1": 403, "symmetry": "Ag", "relative_intensity": null, "raman_active": true, "kinetic_energy": "O 79%", "motion": "stretches Nd–O"}, {"frequency_cm-1": 408, "symmetry": "Ag", "relative_intensity": null, "raman_active": true, "kinetic_energy": "O 68%, C 23%", "motion": "bends C₇H₃O₆S groups"}, {"frequency_cm-1": 419, "symmetry": "Ag", "relative_intensity": null, "raman_active": true, "kinetic_energy": "O 54%, C 39%", "motion": "bends C₇H₃O₆S groups"}, {"frequency_cm-1": 420, "symmetry": "Au", "relative_intensity": 0, "raman_active": false, "kinetic_energy": "O 45%, C 36%, H 15%", "motion": "bends C₇H₃O₆S groups"}, {"frequency_cm-1": 428, "symmetry": "Au", "relative_intensity": 6, "raman_active": false, "kinetic_energy": "O 52%, C 38%", "motion": "bends C₇H₃O₆S groups"}, {"frequency_cm-1": 431, "symmetry": "Ag", "relative_intensity": null, "raman_active": true, "kinetic_energy": "C 57%, O 29%", "motion": "bends C₇H₃O₆S groups"}, {"frequency_cm-1": 437, "symmetry": "Au", "relative_intensity": 2, "raman_active": false, "kinetic_energy": "O 67%, C 27%", "motion": "bends C₇H₃O₆S groups"}, {"frequency_cm-1": 488, "symmetry": "Ag", "relative_intensity": null, "raman_active": true, "kinetic_energy": "H 78%", "motion": "turns H₂O groups"}, {"frequency_cm-1": 492, "symmetry": "Au", "relative_intensity": 1, "raman_active": false, "kinetic_energy": "O 41%, C 36%, H 20%", "motion": "bends C₇H₃O₆S groups"}, {"frequency_cm-1": 498, "symmetry": "Ag", "relative_intensity": null, "raman_active": true, "kinetic_energy": "O 46%, C 36%, H 18%", "motion": "bends C₇H₃O₆S groups"}, {"frequency_cm-1": 504, "symmetry": "Au", "relative_intensity": 13, "raman_active": false, "kinetic_energy": "H 53%, O 25%, C 18%"}, {"frequency_cm-1": 519, "symmetry": "Ag", "relative_intensity": null, "raman_active": true, "kinetic_energy": "O 51%, C 26%", "motion": "bends C₇H₃O₆S groups"}, {"frequency_cm-1": 519, "symmetry": "Au", "relative_intensity": 7, "raman_active": false, "kinetic_energy": "O 41%, H 26%, C 21%", "motion": "bends C₇H₃O₆S groups"}, {"frequency_cm-1": 552, "symmetry": "Au", "relative_intensity": 3, "raman_active": false, "kinetic_energy": "O 47%, H 25%, C 16%", "motion": "bends C₇H₃O₆S groups"}, {"frequency_cm-1": 555, "symmetry": "Ag", "relative_intensity": null, "raman_active": true, "kinetic_energy": "O 48%, C 31%", "motion": "bends C₇H₃O₆S groups"}, {"frequency_cm-1": 565, "symmetry": "Au", "relative_intensity": 5, "raman_active": false, "kinetic_energy": "H 37%, C 30%, O 29%", "motion": "bends C₇H₃O₆S groups"}, {"frequency_cm-1": 577, "symmetry": "Ag", "relative_intensity": null, "raman_active": true, "kinetic_energy": "O 47%, C 23%, H 17%", "motion": "bends C₇H₃O₆S groups"}, {"frequency_cm-1": 580, "symmetry": "Au", "relative_intensity": 15, "raman_active": false, "kinetic_energy": "O 36%, H 24%, S 21%", "motion": "bends C₇H₃O₆S groups"}, {"frequency_cm-1": 590, "symmetry": "Au", "relative_intensity": 17, "raman_active": false, "kinetic_energy": "H 40%, O 38%", "motion": "bends C₇H₃O₆S groups"}, {"frequency_cm-1": 596, "symmetry": "Ag", "relative_intensity": null, "raman_active": true, "kinetic_energy": "O 45%, C 28%, S 21%", "motion": "bends C₇H₃O₆S groups"}, {"frequency_cm-1": 616, "symmetry": "Au", "relative_intensity": 3, "raman_active": false, "kinetic_energy": "C 56%, O 28%", "motion": "bends C₇H₃O₆S groups"}, {"frequency_cm-1": 618, "symmetry": "Ag", "relative_intensity": null, "raman_active": true, "kinetic_energy": "H 82%", "motion": "turns H₂O groups"}, {"frequency_cm-1": 622, "symmetry": "Ag", "relative_intensity": null, "raman_active": true, "kinetic_energy": "C 55%, O 27%", "motion": "bends C₇H₃O₆S groups"}, {"frequency_cm-1": 652, "symmetry": "Au", "relative_intensity": 11, "raman_active": false, "kinetic_energy": "H 81%", "motion": "turns H₂O groups"}, {"frequency_cm-1": 674, "symmetry": "Au", "relative_intensity": 4, "raman_active": false, "kinetic_energy": "C 70%, O 16%", "motion": "bends C₇H₃O₆S groups"}, {"frequency_cm-1": 674, "symmetry": "Ag", "relative_intensity": null, "raman_active": true, "kinetic_energy": "C 68%, O 17%", "motion": "bends C₇H₃O₆S groups"}, {"frequency_cm-1": 699, "symmetry": "Ag", "relative_intensity": null, "raman_active": true, "kinetic_energy": "H 84%", "motion": "turns H₂O groups"}, {"frequency_cm-1": 726, "symmetry": "Au", "relative_intensity": 0, "raman_active": false, "kinetic_energy": "C 62%, O 23%", "motion": "bends C₇H₃O₆S groups"}, {"frequency_cm-1": 729, "symmetry": "Ag", "relative_intensity": null, "raman_active": true, "kinetic_energy": "C 62%, O 22%", "motion": "bends C₇H₃O₆S groups"}, {"frequency_cm-1": 766, "symmetry": "Au", "relative_intensity": 3, "raman_active": false, "kinetic_energy": "C 61%, O 25%", "motion": "bends C₇H₃O₆S groups"}, {"frequency_cm-1": 767, "symmetry": "Ag", "relative_intensity": null, "raman_active": true, "kinetic_energy": "C 57%, O 27%", "motion": "bends C₇H₃O₆S groups"}, {"frequency_cm-1": 818, "symmetry": "Au", "relative_intensity": 3, "raman_active": false, "kinetic_energy": "C 82%", "motion": "bends C₇H₃O₆S groups"}, {"frequency_cm-1": 818, "symmetry": "Ag", "relative_intensity": null, "raman_active": true, "kinetic_energy": "C 79%", "motion": "bends C₇H₃O₆S groups"}, {"frequency_cm-1": 842, "symmetry": "Au", "relative_intensity": 8, "raman_active": false, "kinetic_energy": "C 52%, O 42%", "motion": "stretches C–C symmetrically"}, {"frequency_cm-1": 849, "symmetry": "Ag", "relative_intensity": null, "raman_active": true, "kinetic_energy": "C 53%, O 40%", "motion": "stretches C–C symmetrically"}, {"frequency_cm-1": 856, "symmetry": "Ag", "relative_intensity": null, "raman_active": true, "kinetic_energy": "H 58%, C 39%", "motion": "bends C₇H₃O₆S groups"}, {"frequency_cm-1": 858, "symmetry": "Au", "relative_intensity": 6, "raman_active": false, "kinetic_energy": "H 62%, C 36%", "motion": "bends C₇H₃O₆S groups"}, {"frequency_cm-1": 920, "symmetry": "Au", "relative_intensity": 2, "raman_active": false, "kinetic_energy": "C 55%, O 39%"}, {"frequency_cm-1": 923, "symmetry": "Ag", "relative_intensity": null, "raman_active": true, "kinetic_energy": "C 57%, O 37%"}, {"frequency_cm-1": 945, "symmetry": "Au", "relative_intensity": 1, "raman_active": false, "kinetic_energy": "H 69%, C 31%", "motion": "bends C₇H₃O₆S groups"}, {"frequency_cm-1": 947, "symmetry": "Ag", "relative_intensity": null, "raman_active": true, "kinetic_energy": "H 69%, C 30%", "motion": "bends C₇H₃O₆S groups"}, {"frequency_cm-1": 982, "symmetry": "Au", "relative_intensity": 0, "raman_active": false, "kinetic_energy": "H 74%, C 26%", "motion": "bends C₇H₃O₆S groups"}, {"frequency_cm-1": 983, "symmetry": "Ag", "relative_intensity": null, "raman_active": true, "kinetic_energy": "H 74%, C 26%", "motion": "bends C₇H₃O₆S groups"}, {"frequency_cm-1": 1018, "symmetry": "Au", "relative_intensity": 59, "raman_active": false, "kinetic_energy": "O 73%, S 18%", "motion": "stretches S–O"}, {"frequency_cm-1": 1019, "symmetry": "Ag", "relative_intensity": null, "raman_active": true, "kinetic_energy": "O 71%, S 22%", "motion": "stretches S–O"}, {"frequency_cm-1": 1105, "symmetry": "Ag", "relative_intensity": null, "raman_active": true, "kinetic_energy": "C 41%, H 35%, O 16%"}, {"frequency_cm-1": 1108, "symmetry": "Au", "relative_intensity": 13, "raman_active": false, "kinetic_energy": "C 51%, H 40%"}, {"frequency_cm-1": 1117, "symmetry": "Ag", "relative_intensity": null, "raman_active": true, "kinetic_energy": "O 48%, S 27%, C 17%", "motion": "stretches S–O antisymmetrically"}, {"frequency_cm-1": 1135, "symmetry": "Au", "relative_intensity": 36, "raman_active": false, "kinetic_energy": "O 35%, C 29%, S 22%"}, {"frequency_cm-1": 1146, "symmetry": "Au", "relative_intensity": 27, "raman_active": false, "kinetic_energy": "H 45%, O 23%, C 18%"}, {"frequency_cm-1": 1149, "symmetry": "Ag", "relative_intensity": null, "raman_active": true, "kinetic_energy": "H 45%, C 43%"}, {"frequency_cm-1": 1172, "symmetry": "Au", "relative_intensity": 27, "raman_active": false, "kinetic_energy": "C 54%, H 22%, O 19%"}, {"frequency_cm-1": 1175, "symmetry": "Ag", "relative_intensity": null, "raman_active": true, "kinetic_energy": "C 50%, H 34%"}, {"frequency_cm-1": 1233, "symmetry": "Ag", "relative_intensity": null, "raman_active": true, "kinetic_energy": "O 55%, S 42%", "motion": "stretches S–O antisymmetrically"}, {"frequency_cm-1": 1234, "symmetry": "Au", "relative_intensity": 39, "raman_active": false, "kinetic_energy": "O 54%, S 42%", "motion": "stretches S–O antisymmetrically"}, {"frequency_cm-1": 1272, "symmetry": "Au", "relative_intensity": 27, "raman_active": false, "kinetic_energy": "C 65%, O 20%, H 16%", "motion": "stretches C–O"}, {"frequency_cm-1": 1282, "symmetry": "Ag", "relative_intensity": null, "raman_active": true, "kinetic_energy": "H 65%, C 32%", "motion": "bends C₇H₃O₆S groups"}, {"frequency_cm-1": 1283, "symmetry": "Au", "relative_intensity": 0, "raman_active": false, "kinetic_energy": "H 63%, C 33%", "motion": "bends C₇H₃O₆S groups"}, {"frequency_cm-1": 1291, "symmetry": "Ag", "relative_intensity": null, "raman_active": true, "kinetic_energy": "C 64%, O 22%", "motion": "stretches C–O"}, {"frequency_cm-1": 1341, "symmetry": "Au", "relative_intensity": 17, "raman_active": false, "kinetic_energy": "C 78%", "motion": "stretches C–C antisymmetrically"}, {"frequency_cm-1": 1345, "symmetry": "Ag", "relative_intensity": null, "raman_active": true, "kinetic_energy": "C 82%", "motion": "stretches C–C antisymmetrically"}, {"frequency_cm-1": 1377, "symmetry": "Au", "relative_intensity": 27, "raman_active": false, "kinetic_energy": "C 81%"}, {"frequency_cm-1": 1390, "symmetry": "Ag", "relative_intensity": null, "raman_active": true, "kinetic_energy": "C 75%"}, {"frequency_cm-1": 1448, "symmetry": "Au", "relative_intensity": 20, "raman_active": false, "kinetic_energy": "C 85%", "motion": "stretches C–C"}, {"frequency_cm-1": 1456, "symmetry": "Ag", "relative_intensity": null, "raman_active": true, "kinetic_energy": "C 83%", "motion": "stretches C–C"}, {"frequency_cm-1": 1487, "symmetry": "Au", "relative_intensity": 30, "raman_active": false, "kinetic_energy": "C 66%, H 31%"}, {"frequency_cm-1": 1494, "symmetry": "Ag", "relative_intensity": null, "raman_active": true, "kinetic_energy": "C 67%, H 26%"}, {"frequency_cm-1": 1571, "symmetry": "Ag", "relative_intensity": null, "raman_active": true, "kinetic_energy": "C 87%", "motion": "stretches C–C"}, {"frequency_cm-1": 1572, "symmetry": "Au", "relative_intensity": 1, "raman_active": false, "kinetic_energy": "C 88%", "motion": "stretches C–C"}, {"frequency_cm-1": 1582, "symmetry": "Au", "relative_intensity": 58, "raman_active": false, "kinetic_energy": "C 73%, O 25%", "motion": "stretches C–O antisymmetrically"}, {"frequency_cm-1": 1589, "symmetry": "Ag", "relative_intensity": null, "raman_active": true, "kinetic_energy": "C 75%, O 23%", "motion": "stretches C–O antisymmetrically"}, {"frequency_cm-1": 1617, "symmetry": "Au", "relative_intensity": 21, "raman_active": false, "kinetic_energy": "C 90%", "motion": "stretches C–C antisymmetrically"}, {"frequency_cm-1": 1625, "symmetry": "Ag", "relative_intensity": null, "raman_active": true, "kinetic_energy": "C 89%", "motion": "stretches C–C antisymmetrically"}, {"frequency_cm-1": 1663, "symmetry": "Ag", "relative_intensity": null, "raman_active": true, "kinetic_energy": "H 91%", "motion": "bends H₂O groups"}, {"frequency_cm-1": 1667, "symmetry": "Au", "relative_intensity": 20, "raman_active": false, "kinetic_energy": "H 90%", "motion": "bends H₂O groups"}, {"frequency_cm-1": 3169, "symmetry": "Ag", "relative_intensity": null, "raman_active": true, "kinetic_energy": "H 92%", "motion": "stretches C–H"}, {"frequency_cm-1": 3171, "symmetry": "Au", "relative_intensity": 2, "raman_active": false, "kinetic_energy": "H 92%", "motion": "stretches C–H"}, {"frequency_cm-1": 3172, "symmetry": "Ag", "relative_intensity": null, "raman_active": true, "kinetic_energy": "H 92%", "motion": "stretches C–H"}, {"frequency_cm-1": 3173, "symmetry": "Au", "relative_intensity": 0, "raman_active": false, "kinetic_energy": "H 92%", "motion": "stretches C–H"}, {"frequency_cm-1": 3188, "symmetry": "Au", "relative_intensity": 0, "raman_active": false, "kinetic_energy": "H 91%", "motion": "stretches C–H"}, {"frequency_cm-1": 3189, "symmetry": "Ag", "relative_intensity": null, "raman_active": true, "kinetic_energy": "H 91%", "motion": "stretches C–H"}, {"frequency_cm-1": 3519, "symmetry": "Au", "relative_intensity": 100, "raman_active": false, "kinetic_energy": "H 96%", "motion": "stretches O–H symmetrically"}, {"frequency_cm-1": 3524, "symmetry": "Ag", "relative_intensity": null, "raman_active": true, "kinetic_energy": "H 95%", "motion": "stretches O–H"}, {"frequency_cm-1": 3539, "symmetry": "Ag", "relative_intensity": null, "raman_active": true, "kinetic_energy": "H 93%", "motion": "stretches O–H"}, {"frequency_cm-1": 3552, "symmetry": "Au", "relative_intensity": 99, "raman_active": false, "kinetic_energy": "H 92%", "motion": "stretches O–H antisymmetrically"}]}, "ground_state": {"method": "r²SCAN+rVV10", "program": "our DFT code", "energy_above_hull_meV_per_atom": 161, "magnetic_order_without_4f_moments": "none"}, "notes_on_the_results": {"notes": ["The second strongest line, at 3552 cm⁻¹, is 99% as strong as the strongest, so a small error could make them change places.", "The Born charges, as means over directions and each element's atoms, are 4.29 for Nd, 0.35 for H, 0.26 for C, −1.64 for O and 3.61 for S. A line's dipole needn't follow from the mean Born charges, since their principal values run from −0.05 to 1.30 for H, from −1.01 to 3.10 for C, from −3.79 to −0.61 for O and from 2.73 to 4.39 for S."]}, "run_times": {"this_property": ["Our DFT code, r²SCAN+rVV10 finite-difference Γ-point phonons with their ground state (42 atoms, 24 k-points): 2.9 h on 16 vCPUs (Intel Xeon).", "Our DFT code, r²SCAN DFPT permittivity and Born charges with their ground state (42 atoms, 24 k-points, 96-point k-mesh for the field's response in a reduced basis): 6.2 min on 16 vCPUs (Intel Xeon).", "Together these used 48 vCPU-hours."]}}